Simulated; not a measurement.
{"what": "The passage of one Ru atom through monolayer h-BN with a six-atom hole (one ring).", "series": ["Metals through monolayer h-BN with a six-atom hole (one ring) (the metal changes)", "Ru through openings in monolayer h-BN (the opening changes)", "Ru through sheets with a six-atom hole (one ring) (the sheet changes)"], "method": "Plane-wave PAW DFT in our DFT code, with a smooth cutoff about 510 eV, Gaussian smearing of 0.01 eV, a dipole correction and a search for lower electronic states at each minimum and top. Structures, and every value that names no other method, are from r²SCAN+rVV10 on Γ alone, at its own lattice constant. The values of HSE06+rVV10, rev-vdW-DF2, RPBE are single points at those structures, and not their own minima or saddles. HSE06's rVV10 has our DFT code's own fitted damping. RPBE has no dispersion. The periodic cell is neutral, with one guest, and the sheet free-standing, with no substrate, metal film or field. Energies are static, with no zero-point or thermal terms, and with collinear spin and no spin–orbit coupling.", "search": "The learned potential PET-MAD-S 1.6 proposed the structures: it dropped the atom on up to ten spots of each face (or of one, where they're alike) and put it at 16 random places in the sheet, all within 3.5 Å of the defect's middle. The minima and tops given here were then relaxed in r²SCAN+rVV10, with every atom free and the cell fixed, the tops by a climbing elastic band. The atom was also dropped into the widest channel in r²SCAN+rVV10 itself. The path is the lowest over all those hops, which may be joined through copies by symmetry. Hops that looked far lower than the highest weren't climbed. No path was tried on which the atom stays behind in place of one of the sheet's, so a lower route may exist.", "lab_check": "The barriers are unchecked, as we found no measured one for a metal's passage through a known opening. Against related measurements, mostly on supported sheets or bulk crystals, r²SCAN+rVV10 missed two of our marks. Taking a top under the free atom's energy plus 0.3 eV as passable, it gave 4 of 5 reported outcomes (3 of them inferred with DFT's help), but not the only one that was blocked, Au at bilayer silica. For K on graphene it gave a binding 46% (0.46 eV) stronger, and a height just over 7% lower, than those on graphite, against marks of 25% and 7%. It met our marks on 6 bond lengths in graphene's holes (1.2% off on average; 4 are EXAFS fits of N-doped carbon powders) and on adatoms' sites and magnetism (5 of 6 right, but not Co's site).", "known_errors": "The search can miss a lower path or minimum. A second one, with other random starts and twice the effort, moved 5 of 58 random cases' barriers by over 0.1 eV: one down by 0.4 eV (53%), and four up by 8 to 14%. Another learned potential led DFT to a barrier over 0.1 eV lower in 2 of 27 (by 4 to 5%), and to such a deeper minimum in 1 of 28 (by 7% of its binding). Cells about twice as large moved 10 barriers by 0.05 eV on average (1.5% of their mean, but 45% of the smallest), and their binding energies by up to 7%, though the cases that depend most on the k-mesh weren't among them. In 4 cases VASP, on the same structures, differed by up to 0.02 eV in the barrier (at most 8%) and up to 0.13 eV in the binding energy (29% of that one).", "definitions": "A minimum counts if the guest has pulled none of the sheet's atoms from its place and lies within 4.3 Å of the defect's axis, or else only where no other was found. A landing is the lowest such one that an atom dropped from that side relaxed into, which can lie within the sheet, or at which the proposed paths stopped at over 0.5 Å from the middle on that side, if the way from there has the same top. A barrier is the path's top over that landing, so it leaves out the energy to get away again afterwards. The binding energy is the free atom's and the empty sheet's, less that of the deepest minimum that counts, which needn't lie on the path. A height is over the sheet's middle plane, as that lies about the atom. The solid metal is hcp Ru.", "empty_sheet": {"cell": "B33N33", "unstrained_lattice_constant_A": 2.499, "faces_are_alike": true, "widest_straight_channel_radius_to_the_nuclei_A": 2.84, "buckling_A": 0.01, "cell_moment_muB": {"r²SCAN+rVV10": 0.0, "HSE06+rVV10": 0.0, "rev-vdW-DF2": 0.0, "RPBE": 0.0}, "highest_filled_and_lowest_empty_level_from_the_upper_vacuum_eV": {"r²SCAN+rVV10": [-5.41, -2.42], "HSE06+rVV10": [-6.14, -2.23]}, "about": "This is the lowest form that was found from starts near the plain cut. One whose atoms have hopped to other sites could be lower.", "largest_move_as_the_opening_relaxed_A": 0.33}, "free_atom_moment_muB": {"r²SCAN+rVV10": 4.0, "HSE06+rVV10": 4.0, "rev-vdW-DF2": 4.0, "RPBE": 4.0}, "outcome": "From above the atom relaxes as far as it does from below, so no barrier was found on the way in. What holds it back is the depth of its minimum. In r²SCAN+rVV10 the opening holds the atom 5.3 eV more tightly than the perfect sheet does, so getting away costs more than passing.", "energies": {"barrier_from_above_eV": {"r²SCAN+rVV10": 0.0}, "binding_energy_eV": {"r²SCAN+rVV10": 6.18, "HSE06+rVV10": 5.8, "rev-vdW-DF2": 6.48, "RPBE": 5.79}, "deepest_minimum_over_the_solid_metal_eV": {"r²SCAN+rVV10": 0.49}, "deepest_minimum_over_an_adatom_on_the_perfect_sheet_eV": {"r²SCAN+rVV10": -5.29, "HSE06+rVV10": -4.99, "rev-vdW-DF2": -5.32, "RPBE": -5.45}}, "agreement": {"binding_energy": "The 4 functionals span 0.69 eV (11% of r²SCAN+rVV10's value), and agree on the sign."}, "landing_from_above": {"height_A": -0.0, "nearest_neighbours_A": {"B": [2.05], "N": [2.19]}, "guest_hirshfeld_moment_muB": 2.29, "guest_bader_charge_e": 0.53, "largest_move_of_a_sheet_atom_A": 0.3, "cell_moment_muB": {"r²SCAN+rVV10": 2.0, "HSE06+rVV10": 2.0, "rev-vdW-DF2": 2.0, "RPBE": 2.0}, "highest_filled_and_lowest_empty_level_from_the_upper_vacuum_eV": {"r²SCAN+rVV10": [-4.98, -3.8], "HSE06+rVV10": [-5.37, -3.63]}}, "structures": {"about": "Cartesian positions in Å, from r²SCAN+rVV10, of the guest and of 24 of the sheet's atoms about its way.", "cell": [[14.996, 0.0, 0.0], [-7.498, 12.987, 0.0], [0.0, 0.0, 14.0]], "empty": ["B -1.15 3.59 0.00", "N 0.00 2.84 0.00", "N -1.25 5.06 0.00", "B 2.54 -2.80 0.00", "N 2.46 -1.42 0.00", "B 2.79 1.61 0.00", "N 3.77 0.70 0.00", "B 1.15 3.59 0.00", "N 2.49 2.91 0.01", "N 1.25 5.06 0.00", "B 3.69 -0.80 0.00", "N -3.76 -3.61 0.00", "N -5.00 -1.45 0.00", "B -5.03 1.44 0.00", "N -3.77 0.70 0.00", "B -2.54 -2.80 0.00", "N -1.28 -3.61 0.00", "B -3.69 -0.80 0.00", "N -2.46 -1.42 0.00", "B -2.79 1.61 0.00", "B -3.77 3.64 -0.01", "N -2.49 2.91 -0.01", "B 0.00 -3.22 0.00", "N 1.28 -3.61 0.00"], "landing_from_above": ["Ru -0.88 0.23 0.00", "B -1.23 3.52 0.00", "N -0.04 2.73 0.00", "N -1.25 5.00 0.00", "B 2.52 -2.81 0.00", "N 2.46 -1.42 0.00", "B 2.80 1.59 0.00", "N 3.77 0.69 0.01", "B 1.13 3.53 -0.01", "N 2.48 2.89 0.00", "N 1.23 5.00 -0.01", "B 3.69 -0.80 0.01", "N -3.72 -3.56 0.00", "N -4.99 -1.43 0.00", "B -5.03 1.46 0.01", "N -3.80 0.74 0.01", "B -2.48 -2.76 0.00", "N -1.25 -3.56 -0.01", "B -3.73 -0.70 0.00", "N -2.43 -1.32 0.00", "B -2.55 1.42 0.01", "B -3.76 3.59 0.00", "N -2.52 2.85 0.00", "B 0.02 -3.00 0.00", "N 1.26 -3.59 0.00"]}, "run_times": ["relaxation with r²SCAN+rVV10 in our DFT code (2 atoms): 4 s on 8 vCPUs (AMD EPYC).", "starting structures, relaxed by the learned potential PET-MAD-S 1.6 (66 atoms): 75 s on 4 vCPUs (AMD EPYC).", "r²SCAN+rVV10 relaxations in our DFT code, with searches for lower electronic states, 25 runs (66 to 67 atoms): 25 to 259 s each on 16 vCPUs (AMD EPYC).", "a search for resting places and paths, by the learned potential PET-MAD-S 1.6 (67 atoms): 107 s on 8 vCPUs (Intel Xeon).", "single points in our DFT code, with searches for lower electronic states, by r²SCAN+rVV10, rev-vdW-DF2, RPBE, 3 runs (1 to 67 atoms): 44 to 102 s each on 16 vCPUs (AMD EPYC).", "HSE06+rVV10 single point in our DFT code, started from r²SCAN+rVV10's, with searches for lower electronic states, 3 runs (1 to 67 atoms): 16 to 23 s each on one H200.", "r²SCAN+rVV10 relaxation of the solid metal in our DFT code (2 atoms): 12 s on 8 vCPUs (AMD EPYC)."]}